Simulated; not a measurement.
{"formula": "Cs4P2Se9", "space_group": "C2/c", "property": "spin–orbit splittings at the band edges", "method": {"name": "r²SCAN with spin–orbit coupling", "program": "dft", "known_error": "In our tests on 11 semiconductors with no atom heavier than tellurium, r²SCAN's split-off energies were typically 5% under the measured ones (in Carrier and Wei, arXiv:cond-mat/0403409), while its gaps are usually too narrow, and its spin splittings have had only one test against measurement (Sakano et al., arXiv:1205.3005)."}, "notes": ["The bands, and so the gap, were made self-consistent with spin–orbit coupling, with no atom moved.", "The crystal has an inversion, which with time reversal keeps every level twofold, so no band's spins are split.", "Coordinates of k are in the reciprocal axes of the conventional cell.", "The remaining notes are on the crystal's structure and ground state.", "The gap in r²SCAN+rVV10 is typically 20 to 30% too narrow, by our tests."], "values": {"r²SCAN_gap_without_the_coupling_eV": 1.83, "r²SCAN_gap_with_the_coupling_eV": 1.82, "valence_top_at": "near k = (0.5, 0.5, −0.47)", "conduction_bottom_at": "near k = (0.5, 0.5, −0.47)", "valence_spin_splitting_meV": 0, "valence_spin_splitting_coefficient_α_eV_Å": 0, "conduction_spin_splitting_meV": 0, "conduction_spin_splitting_coefficient_α_eV_Å": 0}, "structure": {"cell": {"a": 10.09, "b": 10.568, "c": 19.512, "beta": 93.48}, "sites": [["Cs", "8f", 0.034, 0.2511, 0.4756], ["Cs", "8f", 0.1599, 0.096, 0.8281], ["P", "8f", 0.2399, 0.0073, 0.6224], ["Se", "4e", 0, 0.4043, 0.25], ["Se", "8f", 0.0323, 0.4738, 0.8503], ["Se", "8f", 0.1281, 0.1242, 0.1811], ["Se", "8f", 0.1931, 0.2018, 0.646], ["Se", "8f", 0.2495, 0.4636, 0.9869]], "relaxed_in": "r²SCAN+rVV10", "starting_structure": "a calculated one from the Materials Project"}, "ground_state": {"method": "r²SCAN+rVV10", "program": "dft", "energy_above_hull_meV_per_atom": 0, "magnetic_order": "none"}, "notes_on_the_results": {"notes": ["Without the coupling, neither edge is a threefold level that lies clear of the other bands, so no split-off energy is given."]}, "run_times": {"this_property": ["r²SCAN single point (30 atoms, 15 k-points): 45 s on 4 vCPUs (Intel Xeon).", "r²SCAN single point (30 atoms, 48 k-points): 20 s on 16 vCPUs (AMD EPYC).", "r²SCAN single point with band energies (30 atoms, 15 k-points, bands at 42 k-points): 27 s on 16 vCPUs (AMD EPYC).", "r²SCAN single point with band energies (30 atoms, 15 k-points, bands at 18 k-points): 51 s on 4 vCPUs (Intel Xeon 6975P-C).", "r²SCAN+SOC single point with band energies (30 atoms, 15 k-points, with a search for the band edges over many further k-points): 59 s on 16 vCPUs (AMD EPYC).", "Together these used 35 vCPU-minutes."]}}